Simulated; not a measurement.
{"formula": "Ba3GeO5", "space_group": "R3m", "property": "electric field gradients and quadrupole couplings", "method": {"name": "r²SCAN", "program": "dft", "known_error": "In our tests on 74 crystals, 83 quadrupole couplings of various elements lay typically 10% from the measured ones, and within 25% four times in five, though small ones can be far off."}, "notes": ["The gradients are for atoms at rest. Vzz is the tensor's principal value of largest size. A coupling is the size of eQVzz/h, for the isotope's tabulated quadrupole moment Q (Stone, IAEA, INDC(NDS)-0833, 2021). A site's number counts its element's sites in the structure's order.", "The remaining notes are on the crystal's structure and ground state.", "The gap in r²SCAN is typically 20 to 30% too narrow, by our tests."], "caution": "Some of these results are doubtful; see the notes after them.", "structure": {"cell": {"a": 7.97, "c": 28.651}, "sites": [["Ba", "9b", 0.1569, 0.8431, 0], ["Ba", "9b", 0.1709, 0.8291, 0.7739], ["Ba", "9b", 0.1718, 0.8282, 0.5516], ["Ge", "3a", 0, 0, 0.226], ["Ge", "3a", 0, 0, 0.443], ["Ge", "3a", 0, 0, 0.6618], ["O", "3a", 0, 0, 0.0584], ["O", "3a", 0, 0, 0.288], ["O", "3a", 0, 0, 0.5042], ["O", "3a", 0, 0, 0.6004], ["O", "3a", 0, 0, 0.8185], ["O", "3a", 0, 0, 0.9421], ["O", "9b", 0.1208, 0.8792, 0.6819], ["O", "9b", 0.2122, 0.7878, 0.0898], ["O", "9b", 0.2125, 0.7875, 0.872]], "relaxed_in": "r²SCAN", "starting_structure": "a calculated one from the Materials Project"}, "values": {"sites": {"Ba1": {"Vzz_1e21_V_per_m2": -5.61, "asymmetry": 0.16, "isotope": "137Ba", "quadrupole_coupling_size_MHz": 32.0, "highest_NQR_line_MHz": 16.1}, "Ba2": {"Vzz_1e21_V_per_m2": -18.2, "asymmetry": 0.38, "isotope": "137Ba", "quadrupole_coupling_size_MHz": 104, "highest_NQR_line_MHz": 53.2}, "Ba3": {"Vzz_1e21_V_per_m2": 15.9, "asymmetry": 0.98, "isotope": "137Ba", "quadrupole_coupling_size_MHz": 90.8, "highest_NQR_line_MHz": 52.1}, "Ge1": {"Vzz_1e21_V_per_m2": 0.31, "asymmetry": 0.0, "isotope": "73Ge", "quadrupole_coupling_size_MHz": 1.45, "highest_NQR_line_MHz": 0.242}, "Ge2": {"Vzz_1e21_V_per_m2": -0.83, "asymmetry": 0.0, "isotope": "73Ge", "quadrupole_coupling_size_MHz": 3.94, "highest_NQR_line_MHz": 0.656}, "Ge3": {"Vzz_1e21_V_per_m2": -0.81, "asymmetry": 0.0, "isotope": "73Ge", "quadrupole_coupling_size_MHz": 3.83, "highest_NQR_line_MHz": 0.639}, "O1": {"Vzz_1e21_V_per_m2": 1.21, "asymmetry": 0.0, "Vzz_axis": "along c", "isotope": "17O", "quadrupole_coupling_size_MHz": 0.752, "highest_NQR_line_MHz": 0.225}, "O2": {"Vzz_1e21_V_per_m2": 8.31, "asymmetry": 0.0, "Vzz_axis": "along c (towards a neighbouring Ge)", "isotope": "17O", "quadrupole_coupling_size_MHz": 5.14, "highest_NQR_line_MHz": 1.54}, "O3": {"Vzz_1e21_V_per_m2": 7.17, "asymmetry": 0.0, "Vzz_axis": "along c (towards a neighbouring Ge)", "isotope": "17O", "quadrupole_coupling_size_MHz": 4.44, "highest_NQR_line_MHz": 1.33}, "O4": {"Vzz_1e21_V_per_m2": 6.81, "asymmetry": 0.0, "Vzz_axis": "along c (towards a neighbouring Ge)", "isotope": "17O", "quadrupole_coupling_size_MHz": 4.21, "highest_NQR_line_MHz": 1.26}, "O5": {"Vzz_1e21_V_per_m2": 0.5, "asymmetry": 0.0, "Vzz_axis": "along c", "isotope": "17O", "quadrupole_coupling_size_MHz": 0.31, "highest_NQR_line_MHz": 0.093}, "O6": {"Vzz_1e21_V_per_m2": -0.92, "asymmetry": 0.0, "Vzz_axis": "along c", "isotope": "17O", "quadrupole_coupling_size_MHz": 0.569, "highest_NQR_line_MHz": 0.171}, "O7": {"Vzz_1e21_V_per_m2": 7.67, "asymmetry": 0.13, "Vzz_axis": "towards a neighbouring Ge", "isotope": "17O", "quadrupole_coupling_size_MHz": 4.75, "highest_NQR_line_MHz": 1.42}, "O8": {"Vzz_1e21_V_per_m2": 7.66, "asymmetry": 0.01, "Vzz_axis": "towards a neighbouring Ge", "isotope": "17O", "quadrupole_coupling_size_MHz": 4.74, "highest_NQR_line_MHz": 1.42}, "O9": {"Vzz_1e21_V_per_m2": 7.93, "asymmetry": 0.15, "Vzz_axis": "towards a neighbouring Ge", "isotope": "17O", "quadrupole_coupling_size_MHz": 4.91, "highest_NQR_line_MHz": 1.47}}}, "ground_state": {"method": "r²SCAN", "program": "dft", "energy_above_hull_meV_per_atom": 60, "magnetic_order": "none"}, "notes_on_the_results": {"notes": ["By Löwdin's projections, O2's p orbital along the axis of Vzz holds 1.55 electrons, and the two across it 1.76 each on average; O7's p orbital along the axis of Vzz holds 1.54 electrons, and the two across it 1.75 each on average; O9's p orbital along the axis of Vzz holds 1.54 electrons, and the two across it 1.75 each on average. These counts move charge from anions to cations, so they compare only between sites with like neighbours, and to about 0.03 electron. In our tests such counts followed large changes of a gradient, but not always those of about 10%.", "Where the asymmetry is near 1, Vzz's sign and axis say little.", "The remaining notes are on the crystal's structure and ground state.", "The crystal lies 60 meV per atom above another structure of this formula, one from the Materials Project in space group P4/ncc."]}, "run_times": {"this_property": ["r²SCAN single point with electric field gradients (27 atoms, 108 k-points): 14 s on 16 vCPUs (AMD EPYC).", "r²SCAN single point (27 atoms, 108 k-points): 25 s on 16 vCPUs (AMD EPYC).", "Together these used 10 vCPU-minutes."]}}